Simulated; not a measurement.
{"formula": "Sc2Ti3Co2", "space_group": "C2/m", "property": "magnetic ground state among collinear orders", "method": {"name": "r²SCAN", "program": "dft", "known_error": "On metals of V to Ni other than oxides and halides in our tests, it told rightly whether a magnet has a net moment or is an antiferromagnet in 82 of 96, made strong magnets' net moments 14% too large on average, and gave moments to 13 of 22 that have no magnetic order. Its competing phases and elements may have used any of our builds. Put on one zero, their energies agreed within 0.13 meV per atom in nine of ten, but about one magnetic run in fifty ended in another state."}, "notes": ["The moments are spins alone, and a site's is that within a sphere whose radius is about 0.4 of its atom's shortest bond.", "A label such as Ti2 counts that element's sites, in the structure's order.", "r²SCAN puts the magnetic metals Cr, Fe and Co too low in energy beside many of their compounds, so one that has been made can seem unstable, most of all where that element is among its competing phases.", "Plain r²SCAN's moments in the antiferromagnetic metals that we tested were about right where the measured ones are large, but 1 to 2 μB too high where those are about 2 μB or less. Plain r²SCAN also gives moments, small or large, to many metals that have no magnetic order."], "caution": "Some of these results are doubtful; see the notes after them.", "structure": {"cell": {"a": 10.793, "b": 3.108, "c": 7.82, "beta": 115.63}, "sites": [["Sc", "4i", 0.3514, 0, 0.1956], ["Ti", "2a", 0, 0, 0], ["Ti", "4i", 0.1197, 0, 0.4404], ["Co", "4i", 0.3356, 0, 0.7597]], "relaxed_in": "r²SCAN", "starting_structure": "a calculated one from the Alexandria database"}, "values": {"magnetic_order": "antiferromagnetic", "kind_of_order_is_decided_in_this_method": true, "net_moment_μB_per_formula_unit": 0.0, "site_moments_μB": {"Sc": [0.12, -0.12], "Ti2": [0.23, -0.23], "Co": [0.79, -0.79]}, "list_of_orders": [{"order": "the ground state's order (spins opposed in all of the Co–Ti2 pairs at 2.40 Å, all of the Co–Co pairs at 3.90 Å and all at 3.98 Å)", "energy_meV_per_magnetic_atom": -14.1}, {"order": "spins opposed in all of the Co–Co pairs at 3.90 Å and none at 3.98 Å (no moment on Ti)", "energy_meV_per_magnetic_atom": -5.9}, {"order": "spins opposed in all of the Co–Co pairs at 3.90 Å and all at 3.98 Å (no moment on Ti)", "energy_meV_per_magnetic_atom": -2.6}, {"order": "parallel spins (0.2 μB on only 1/3 of the Ti)", "energy_meV_per_magnetic_atom": 0}]}, "ground_state": {"method": "r²SCAN", "program": "dft", "energy_above_hull_meV_per_atom": 100}, "notes_on_the_results": {"notes": ["By their coarse meshes of k-points, the list's energies can be several meV off.", "Spins are parallel out to 3.11 Å, and opposed in all of the Co–Co pairs at 3.90 Å and in all at 3.98 Å.", "This is the lowest state found from 20 collinear starts. The list's distances and energies, per Co, are from rougher runs with fewer k-points, on one structure close to the final one. With the two compared states relaxed and with the full k-points, this state lies 11.3 meV per Co below parallel spins. The list leaves out further states, from +2.6 up."]}}